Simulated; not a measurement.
{"material": "VPd₂ on AlN(10-10)", "family": "contacts to nitride semiconductors", "design": {"semiconductor": "AlN", "face": "(10-10)", "contact": "VPd2"}, "name": "VPd₂ on AlN(10-10)", "semiconductor": "AlN", "semiconductor_face": "(10-10)", "contact": "VPd2", "contact_structure": "relaxed from COD 1523676", "contact_space_group": "Immm", "spin": "none, so any magnetic order is left out", "terminating_element": null, "segregated_element": null, "method": "Periodic cells of alternating semiconductor and contact, each with two interfaces and its own orientation of the contact, which takes the strain. The learned potential PET-MAD chose each cell's endings and arrangement. Our DFT code then relaxed all but the semiconductor's middle in r²SCAN (PAW, 480 eV). A barrier joins r²SCAN's Fermi level to the bulk's HSE06 band edges through the electrostatic potential in that middle, with spin–orbit coupling in the valence edge. It and the interface energy are means of the cell's two interfaces. The interface energy is against the bulk semiconductor and the strained contact, whose strain energy is the learned potential's, at the chemical potentials given, which are in the middle of any range that is left free, and against the pure element for any added atoms. That with no reservoir has each cell at the potentials that favour it least, of those that the two crystals allow. A relaxation has settled once its forces are under 0.12 eV/Å and the next step promises under 0.03 eV, or once they are under 0.35 eV/Å and two steps have gained under 0.03 eV.", "check_against_measurements": {"summary": "This method failed its comparison with measurements on such contacts. Against published electron barriers of 13 contacts on GaN and AlN, it was 1.16 eV off (root mean square), though studies of n-type and p-type layers differ by more than that among themselves. Within one study, the difference between two contacts was 1.00 eV off, which is worse than the 0.42 eV of predicting none. AlGaN₂, BN, most compounds and interface energies are unchecked. That comparison came before the search was made to favour stoichiometric faces, and a rerun of most of its cases was still worse than predicting none. The calculated gaps of GaN and AlN are 3.15 and 5.61 eV, against a measured 3.43 (Liu et al., MRS Proceedings) and 6.02 (Physical Review B 82, 075208, 2010). So these values are this method's, and aren't known to be a real contact's.", "properties": {}}, "notes": ["every interface is clean and at 0 K; the search lets the outer 3 to 4 Å of each crystal mix, which for a reactive metal can take up most or all of the contact, as that may be only 11 Å thick", "the search is short and can miss the lowest arrangement, and the barriers have no image lowering or band bending", "the k-mesh is shifted to leave out the zone's centre, so states at a band's very edge aren't sampled; a negative barrier means that the Fermi level lies in the band, and its size is rough", "VASP supplied the band edges' small steps from the k-mesh to the true extrema, and the spin–orbit shift", "in choosing the cells, any more or less N than a stoichiometric face has was priced at whichever end of the semiconductor's range of chemical potentials favours it least"], "electron_barrier_eV": 3.04, "hole_barrier_eV": 2.57, "hse06_band_gap_eV": 5.61, "interface_energy_J_per_m2": 2.36, "interface_energy_with_no_reservoir_J_per_m2": 2.48, "values_are": "means over the cells", "cells_without_a_result": 0, "barrier_standard_error_eV": 0.16, "barrier_standard_error_is": "from the difference between a cell's two interfaces", "chemical_potentials_against_the_elements_eV": {"Al": -1.63, "N": -1.63, "V": -0.42, "Pd": -0.21}, "cells": [{"contact_face": "(011)", "contact_strains_percent": [1.8, -1.7], "area_angstrom2": 61.8, "formula": "Al72N72Pd38V18", "electron_barrier_eV": 3.08, "hole_barrier_eV": 2.53, "interface_energy_J_per_m2": 2.45, "rough_electron_barriers_at_the_semiconductors_upper_and_lower_faces_from_the_field_in_its_middle_eV": [3.41, 2.75], "k_mesh": [4, 4, 1], "largest_force_eV_per_angstrom": 0.088, "relaxation_settled": true, "thickest_mixed_layer_angstrom": 0.0, "contact_atoms": 56, "contact_atoms_over_3.6_angstrom_from_the_semiconductors": 38, "structure_from_the_learned_potential": {"lattice_angstrom": [[-6.212, 0.0, 0.0], [-3.106, -9.947, 0.0], [-1.47, -4.167, 37.825]], "species": ["V", "V", "V", "V", "V", "Pd", "Pd", "Pd", "Pd", "Pd", "Pd", "Pd", "Pd", "Pd", "Pd", "V", "V", "Al", "Al", "Al", "Al", "N", "N", "N", "N", "N", "N", "N", "Al", "Al", "Al", "N", "Al", "Al", "Al", "N", "Al", "N", "N", "Al", "N", "N", "N", "N", "N", "Al", "Al", "Al", "Al", "Al", "N", "Al", "N", "Al", "N", "Al", "N", "Al", "N", "Al", "N", "Al", "N", "Al", "N", "Al", "N", "Al", "N", "Al", "N", "Al", "N", "Al", "N", "Al", "N", "Al", "N", "Al", "N", "Al", "N", "Al", "N", "Al", "N", "Al", "N", "Al", "N", "Al", "N", "Al", "N", "Al", "N", "Al", "N", "Al", "N", "Al", "N", "Al", "N", "Al", "N", "Al", "N", "Al", "N", "Al", "N", "Al", "N", "Al", "N", "Al", "N", "Al", "N", "Al", "N", "Al", "N", "Al", "N", "Al", "N", "Al", "Al", "Al", "Al", "N", "N", "N", "N", "N", "N", "N", "Al", "Al", "Al", "Al", "N", "Al", "Al", "N", "N", "Al", "N", "N", "Al", "N", "Al", "N", "N", "N", "Al", "Al", "Al", "V", "Pd", "Pd", "Pd", "Pd", "Pd", "Pd", "Pd", "Pd", "V", "V", "V", "V", "V", "Pd", "Pd", "Pd", "Pd", "Pd", "Pd", "Pd", "Pd", "Pd", "Pd", "V", "V", "V", "V", "V", "Pd", "Pd", "Pd", "Pd", "Pd", "Pd", "Pd", "Pd", "Pd", "Pd"], "cartesian_positions_angstrom": [[-3.838, -9.719, -15.905], [-2.586, -1.773, -15.855], [-8.064, -7.601, -15.866], [-6.32, -5.764, -15.858], [-4.34, -3.7, -15.819], [-4.972, -1.398, -14.814], [-4.436, -7.405, -14.784], [-6.894, -3.395, -14.726], [-6.272, -9.337, -14.716], [-2.524, -5.278, -14.69], [-1.324, -0.967, -13.596], [-8.716, -9.075, -13.584], [-4.986, -4.982, -13.503], [-6.861, -6.938, -13.398], [-3.207, -2.905, -13.242], [-3.02, -6.88, -12.921], [-5.631, -2.59, -12.833], [-6.209, 0.009, -11.274], [-3.097, -0.049, -11.268], [-3.166, -4.779, -11.246], [-6.193, -5.01, -11.165], [-6.15, -1.91, -11.171], [-6.233, -6.844, -11.167], [-3.1, -1.897, -11.158], [-3.133, -6.745, -11.124], [-4.657, -9.35, -10.386], [-7.758, -9.354, -10.374], [-1.555, -4.36, -10.36], [-4.715, -7.45, -10.328], [-1.547, -2.482, -10.325], [-7.744, -7.45, -10.318], [-4.676, -4.34, -10.248], [-4.602, -2.466, -10.21], [-1.552, 0.009, -8.531], [-7.772, -4.972, -8.522], [-1.541, -1.888, -8.541], [-4.657, 0.02, -8.517], [-4.667, -6.878, -8.532], [-7.776, -6.872, -8.532], [-4.662, -4.984, -8.475], [-4.652, -1.868, -8.475], [-3.109, -9.347, -7.646], [-6.208, -9.346, -7.646], [-3.102, -4.373, -7.627], [-6.223, -4.378, -7.626], [-3.113, -7.452, -7.62], [-6.219, -7.449, -7.617], [-6.215, -2.477, -7.604], [-3.089, -2.473, -7.602], [-3.103, -4.962, -5.818], [-3.107, -6.861, -5.839], [-6.216, -4.963, -5.818], [-6.213, -6.861, -5.837], [-3.107, -9.932, -5.826], [-6.214, -1.883, -5.832], [-6.21, -9.93, -5.825], [-3.102, -1.881, -5.831], [-4.659, -7.446, -4.931], [-4.659, -9.345, -4.931], [-7.765, -7.446, -4.931], [-7.765, -9.345, -4.931], [-1.553, -2.472, -4.931], [-1.553, -4.371, -4.931], [-4.659, -2.472, -4.931], [-4.659, -4.371, -4.931], [-1.553, -4.959, -3.138], [-7.765, -6.858, -3.138], [-4.659, -4.959, -3.138], [-4.659, -6.858, -3.138], [-7.765, -9.932, -3.138], [-4.659, -1.885, -3.138], [-4.659, -9.932, -3.138], [-1.553, -1.885, -3.138], [-3.106, -7.446, -2.242], [-3.106, -9.345, -2.242], [-6.212, -7.446, -2.242], [-6.212, -9.345, -2.242], [-6.212, -2.472, -2.242], [-6.212, -4.371, -2.242], [-3.106, -2.472, -2.242], [-3.106, -4.371, -2.242], [-6.212, -4.959, -0.448], [-6.212, -6.858, -0.448], [-3.106, -4.959, -0.448], [-3.106, -6.858, -0.448], [-6.212, -9.932, -0.448], [-3.106, -1.885, -0.448], [-3.106, -9.932, -0.448], [-6.212, -1.885, -0.448], [-7.765, -7.446, 0.448], [-7.765, -9.345, 0.448], [-4.659, -7.446, 0.448], [-4.659, -9.345, 0.448], [-4.659, -2.472, 0.448], [-4.659, -4.371, 0.448], [-1.553, -2.472, 0.448], [-1.553, -4.371, 0.448], [-4.659, -4.959, 2.242], [-4.659, -6.858, 2.242], [-1.553, -4.959, 2.242], [-7.765, -6.858, 2.242], [-4.659, -9.932, 2.242], [-1.553, -1.885, 2.242], [-7.765, -9.932, 2.242], [-4.659, -1.885, 2.242], [-6.212, -7.446, 3.138], [-6.212, -9.345, 3.138], [-3.106, -7.446, 3.138], [-3.106, -9.345, 3.138], [-3.106, -2.472, 3.138], [-3.106, -4.371, 3.138], [-6.212, -2.472, 3.138], [-6.212, -4.371, 3.138], [-3.106, -4.959, 4.931], [-3.106, -6.858, 4.931], [-6.212, -4.959, 4.931], [-6.212, -6.858, 4.931], [-3.106, -9.932, 4.931], [-6.212, -1.885, 4.931], [-6.212, -9.932, 4.931], [-3.106, -1.885, 4.931], [-4.657, -7.448, 5.822], [-4.66, -9.345, 5.827], [-7.765, -7.446, 5.827], [-7.765, -9.344, 5.829], [-1.553, -2.473, 5.826], [-1.555, -4.372, 5.835], [-4.657, -2.471, 5.826], [-4.658, -4.37, 5.834], [-1.557, 0.013, 7.614], [-4.659, 0.018, 7.618], [-4.654, -4.957, 7.621], [-7.772, -4.956, 7.622], [-4.654, -6.853, 7.621], [-4.653, -1.885, 7.628], [-1.55, -1.889, 7.629], [-7.762, -6.855, 7.635], [-3.113, -9.341, 8.5], [-6.212, -9.35, 8.514], [-6.213, -4.366, 8.513], [-6.197, -7.461, 8.498], [-6.205, -2.469, 8.51], [-3.11, -7.448, 8.513], [-3.101, -2.474, 8.519], [-3.11, -4.371, 8.547], [-6.242, -4.955, 10.279], [-6.218, 0.027, 10.299], [-6.171, -6.834, 10.307], [-6.188, -1.87, 10.32], [-3.109, 0.021, 10.33], [-3.085, -1.882, 10.338], [-3.107, -6.826, 10.343], [-3.086, -4.946, 10.353], [-7.777, -9.31, 11.1], [-7.731, -7.466, 11.122], [-4.664, -9.317, 11.141], [-1.535, -4.347, 11.2], [-4.685, -4.324, 11.199], [-1.517, -2.471, 11.22], [-4.643, -2.402, 11.236], [-4.644, -7.471, 11.239], [-5.288, -4.623, 12.951], [-1.502, -0.49, 13.02], [-8.509, -8.945, 13.184], [-7.381, -5.973, 13.279], [-2.565, -3.75, 13.382], [-4.001, -1.277, 13.536], [-3.776, -6.498, 13.727], [-5.869, -8.188, 13.737], [-6.274, -2.587, 13.811], [-4.284, -4.022, 15.141], [-2.242, -2.022, 15.178], [-0.391, -0.066, 15.19], [-5.875, -6.041, 15.265], [-7.895, -7.927, 15.256], [-4.141, -7.699, 16.201], [-6.018, -9.653, 16.112], [-4.792, -1.674, 16.174], [-6.653, -3.712, 16.22], [-2.294, -5.651, 16.088], [-8.486, -9.247, 17.406], [-1.062, -1.285, 17.388], [-2.924, -3.273, 17.384], [-4.754, -5.28, 17.425], [-6.639, -7.253, 17.43], [-7.241, -4.927, 18.516], [-2.878, -6.912, 18.487], [-4.758, -8.924, 18.508], [-3.501, -0.942, 18.494], [-5.383, -2.946, 18.477], [-5.303, -6.617, 19.73], [-7.158, -8.605, 19.73], [-5.927, -0.648, 19.685], [-1.591, -2.62, 19.701], [-3.443, -4.623, 19.702], [-3.454, -8.207, 20.75], [-2.211, -0.229, 20.799], [-4.09, -2.238, 20.737], [-5.957, -4.185, 20.755], [-7.82, -6.209, 20.765]]}, "structure_relaxed_in_r2scan": {"lattice_angstrom": [[-6.212, 0.0, 0.0], [-3.106, -9.947, 0.0], [-1.5, -4.141, 37.824]], "species": ["V", "V", "V", "V", "V", "Pd", "Pd", "Pd", "Pd", "Pd", "Pd", "Pd", "Pd", "Pd", "Pd", "V", "V", "Al", "Al", "Al", "Al", "N", "N", "N", "N", "N", "N", "N", "Al", "Al", "Al", "N", "Al", "Al", "Al", "N", "Al", "N", "N", "Al", "N", "N", "N", "N", "N", "Al", "Al", "Al", "Al", "Al", "N", "Al", "N", "Al", "N", "Al", "N", "Al", "N", "Al", "N", "Al", "N", "Al", "N", "Al", "N", "Al", "N", "Al", "N", "Al", "N", "Al", "N", "Al", "N", "Al", "N", "Al", "N", "Al", "N", "Al", "N", "Al", "N", "Al", "N", "Al", "N", "Al", "N", "Al", "N", "Al", "N", "Al", "N", "Al", "N", "Al", "N", "Al", "N", "Al", "N", "Al", "N", "Al", "N", "Al", "N", "Al", "N", "Al", "N", "Al", "N", "Al", "N", "Al", "N", "Al", "N", "Al", "N", "Al", "N", "Al", "Al", "Al", "Al", "N", "N", "N", "N", "N", "N", "N", "Al", "Al", "Al", "Al", "N", "Al", "Al", "N", "N", "Al", "N", "N", "Al", "N", "Al", "N", "N", "N", "Al", "Al", "Al", "V", "Pd", "Pd", "Pd", "Pd", "Pd", "Pd", "Pd", "Pd", "V", "V", "V", "V", "V", "Pd", "Pd", "Pd", "Pd", "Pd", "Pd", "Pd", "Pd", "Pd", "Pd", "V", "V", "V", "V", "V", "Pd", "Pd", "Pd", "Pd", "Pd", "Pd", "Pd", "Pd", "Pd", "Pd"], "cartesian_positions_angstrom": [[-3.808, -9.701, -15.878], [-2.567, -1.744, -15.857], [-8.034, -7.551, -15.838], [-6.325, -5.733, -15.835], [-4.336, -3.694, -15.839], [-4.908, -1.398, -14.782], [-4.454, -7.382, -14.711], [-6.883, -3.37, -14.704], [-6.25, -9.328, -14.628], [-2.531, -5.2, -14.609], [-1.269, -0.959, -13.615], [-8.678, -9.069, -13.567], [-4.998, -4.94, -13.485], [-6.852, -6.885, -13.361], [-3.205, -2.875, -13.148], [-3.005, -6.863, -12.937], [-5.622, -2.553, -12.828], [-6.212, 0.019, -11.301], [-3.104, -0.027, -11.31], [-3.169, -4.76, -11.258], [-6.192, -4.999, -11.19], [-6.149, -1.904, -11.152], [-6.24, -6.833, -11.139], [-3.1, -1.869, -11.118], [-3.136, -6.736, -11.132], [-4.659, -9.342, -10.388], [-7.762, -9.346, -10.37], [-1.554, -4.349, -10.352], [-4.713, -7.444, -10.341], [-1.545, -2.474, -10.327], [-7.756, -7.446, -10.332], [-4.678, -4.337, -10.234], [-4.598, -2.465, -10.21], [-1.554, 0.013, -8.556], [-7.772, -4.969, -8.542], [-1.54, -1.884, -8.524], [-4.657, 0.024, -8.539], [-4.666, -6.876, -8.523], [-7.779, -6.868, -8.524], [-4.661, -4.983, -8.487], [-4.655, -1.863, -8.463], [-3.11, -9.346, -7.645], [-6.208, -9.345, -7.642], [-3.1, -4.372, -7.62], [-6.224, -4.378, -7.62], [-3.114, -7.451, -7.627], [-6.221, -7.448, -7.629], [-6.215, -2.476, -7.609], [-3.09, -2.47, -7.609], [-3.103, -4.962, -5.827], [-3.107, -6.861, -5.832], [-6.216, -4.963, -5.826], [-6.213, -6.862, -5.832], [-3.107, -9.932, -5.838], [-6.214, -1.883, -5.823], [-6.211, -9.93, -5.836], [-3.102, -1.882, -5.824], [-4.659, -7.446, -4.931], [-4.659, -9.345, -4.931], [-7.765, -7.446, -4.931], [-7.765, -9.345, -4.931], [-1.553, -2.472, -4.931], [-1.553, -4.371, -4.931], [-4.659, -2.472, -4.931], [-4.659, -4.371, -4.931], [-1.553, -4.959, -3.138], [-7.765, -6.858, -3.138], [-4.659, -4.959, -3.138], [-4.659, -6.858, -3.138], [-7.765, -9.932, -3.138], [-4.659, -1.885, -3.138], [-4.659, -9.932, -3.138], [-1.553, -1.885, -3.138], [-3.106, -7.446, -2.242], [-3.106, -9.345, -2.242], [-6.212, -7.446, -2.242], [-6.212, -9.345, -2.242], [-6.212, -2.472, -2.242], [-6.212, -4.371, -2.242], [-3.106, -2.472, -2.242], [-3.106, -4.371, -2.242], [-6.212, -4.959, -0.448], [-6.212, -6.858, -0.448], [-3.106, -4.959, -0.448], [-3.106, -6.858, -0.448], [-6.212, -9.932, -0.448], [-3.106, -1.885, -0.448], [-3.106, -9.932, -0.448], [-6.212, -1.885, -0.448], [-7.765, -7.446, 0.448], [-7.765, -9.345, 0.448], [-4.659, -7.446, 0.448], [-4.659, -9.345, 0.448], [-4.659, -2.472, 0.448], [-4.659, -4.371, 0.448], [-1.553, -2.472, 0.448], [-1.553, -4.371, 0.448], [-4.659, -4.959, 2.242], [-4.659, -6.858, 2.242], [-1.553, -4.959, 2.242], [-7.765, -6.858, 2.242], [-4.659, -9.932, 2.242], [-1.553, -1.885, 2.242], [-7.765, -9.932, 2.242], [-4.659, -1.885, 2.242], [-6.212, -7.446, 3.138], [-6.212, -9.345, 3.138], [-3.106, -7.446, 3.138], [-3.106, -9.345, 3.138], [-3.106, -2.472, 3.138], [-3.106, -4.371, 3.138], [-6.212, -2.472, 3.138], [-6.212, -4.371, 3.138], [-3.106, -4.959, 4.931], [-3.106, -6.858, 4.931], [-6.212, -4.959, 4.931], [-6.212, -6.858, 4.931], [-3.106, -9.932, 4.931], [-6.212, -1.885, 4.931], [-6.212, -9.932, 4.931], [-3.106, -1.885, 4.931], [-4.658, -7.448, 5.83], [-4.661, -9.346, 5.82], [-7.765, -7.446, 5.836], [-7.765, -9.344, 5.822], [-1.554, -2.472, 5.834], [-1.555, -4.372, 5.829], [-4.658, -2.472, 5.833], [-4.659, -4.37, 5.826], [-1.562, 0.014, 7.62], [-4.665, 0.019, 7.623], [-4.661, -4.958, 7.625], [-7.776, -4.956, 7.628], [-4.66, -6.854, 7.618], [-4.658, -1.883, 7.622], [-1.555, -1.887, 7.627], [-7.766, -6.855, 7.631], [-3.119, -9.341, 8.494], [-6.218, -9.347, 8.506], [-6.215, -4.364, 8.51], [-6.204, -7.457, 8.517], [-6.208, -2.468, 8.522], [-3.114, -7.447, 8.525], [-3.109, -2.472, 8.53], [-3.118, -4.369, 8.532], [-6.264, -4.949, 10.294], [-6.233, 0.025, 10.307], [-6.18, -6.828, 10.309], [-6.192, -1.87, 10.314], [-3.123, 0.024, 10.333], [-3.099, -1.875, 10.325], [-3.116, -6.82, 10.324], [-3.098, -4.94, 10.351], [-7.792, -9.293, 11.08], [-7.748, -7.448, 11.148], [-4.68, -9.312, 11.128], [-1.559, -4.33, 11.174], [-4.691, -4.316, 11.196], [-1.526, -2.458, 11.231], [-4.646, -2.391, 11.266], [-4.645, -7.466, 11.261], [-5.192, -4.677, 12.951], [-1.465, -0.486, 12.994], [-8.439, -9.002, 13.165], [-7.341, -5.973, 13.302], [-2.479, -3.762, 13.37], [-3.952, -1.337, 13.558], [-3.766, -6.6, 13.682], [-5.862, -8.215, 13.748], [-6.239, -2.599, 13.82], [-4.232, -3.964, 15.091], [-2.142, -1.984, 15.183], [-0.316, -0.086, 15.188], [-5.834, -6.056, 15.27], [-7.869, -7.948, 15.257], [-4.123, -7.705, 16.209], [-6.022, -9.656, 16.125], [-4.774, -1.688, 16.201], [-6.618, -3.709, 16.22], [-2.274, -5.65, 16.052], [-8.457, -9.248, 17.423], [-1.041, -1.264, 17.399], [-2.874, -3.27, 17.371], [-4.703, -5.28, 17.384], [-6.623, -7.238, 17.433], [-7.223, -4.907, 18.53], [-2.85, -6.882, 18.504], [-4.743, -8.922, 18.538], [-3.501, -0.961, 18.548], [-5.349, -2.95, 18.496], [-5.3, -6.575, 19.722], [-7.146, -8.594, 19.737], [-5.927, -0.639, 19.696], [-1.6, -2.606, 19.706], [-3.45, -4.585, 19.698], [-3.445, -8.185, 20.77], [-2.184, -0.209, 20.86], [-4.083, -2.212, 20.814], [-5.946, -4.146, 20.802], [-7.814, -6.175, 20.789]]}}, {"contact_face": "(011)", "contact_strains_percent": [6.1, -5.6], "area_angstrom2": 61.8, "formula": "Al72N72Pd40V17", "electron_barrier_eV": 2.95, "hole_barrier_eV": 2.66, "interface_energy_J_per_m2": 2.24, "k_mesh": [6, 2, 1], "largest_force_eV_per_angstrom": 0.104, "relaxation_settled": true, "thickest_mixed_layer_angstrom": 0.0, "contact_atoms": 57, "contact_atoms_over_3.6_angstrom_from_the_semiconductors": 39, "structure_from_the_learned_potential": {"lattice_angstrom": [[0.0, 4.974, 0.0], [-12.424, 0.0, 0.0], [2.622, -0.287, 38.064]], "species": ["V", "V", "V", "V", "V", "Pd", "Pd", "Pd", "Pd", "Pd", "Pd", "Pd", "Pd", "Pd", "Pd", "V", "Al", "Al", "N", "Al", "N", "Al", "N", "N", "N", "N", "Al", "Al", "N", "Al", "N", "Al", "Al", "Al", "N", "N", "N", "Al", "Al", "N", "N", "N", "Al", "Al", "N", "N", "Al", "Al", "Al", "N", "Al", "N", "Al", "N", "Al", "N", "Al", "N", "Al", "N", "Al", "N", "Al", "N", "Al", "N", "Al", "N", "Al", "N", "Al", "N", "Al", "N", "Al", "N", "Al", "N", "Al", "N", "Al", "N", "Al", "N", "Al", "N", "Al", "N", "Al", "N", "Al", "N", "Al", "N", "Al", "N", "Al", "N", "Al", "N", "Al", "N", "Al", "N", "Al", "N", "Al", "N", "Al", "N", "Al", "N", "Al", "N", "Al", "N", "Al", "N", "Al", "N", "Al", "N", "Al", "N", "Al", "N", "Al", "N", "Al", "Al", "N", "N", "Al", "Al", "N", "N", "N", "Al", "N", "Al", "N", "Al", "N", "Al", "Al", "N", "Al", "N", "Al", "Al", "N", "N", "N", "Al", "N", "N", "Al", "N", "Al", "Al", "V", "Pd", "Pd", "Pd", "Pd", "Pd", "Pd", "Pd", "Pd", "Pd", "Pd", "V", "V", "V", "V", "V", "Pd", "Pd", "Pd", "Pd", "Pd", "Pd", "Pd", "Pd", "Pd", "Pd", "V", "V", "V", "V", "V", "Pd", "Pd", "Pd", "Pd", "Pd", "Pd", "Pd", "Pd", "Pd", "Pd"], "cartesian_positions_angstrom": [[-3.285, 0.222, -15.721], [-5.996, 1.267, -15.599], [-0.74, 4.232, -15.589], [-8.359, 2.298, -15.507], [-10.755, 3.278, -15.485], [-4.069, 2.66, -14.769], [-1.632, 1.622, -14.435], [-6.498, 3.84, -14.385], [-11.538, 0.766, -14.233], [-9.021, 4.8, -14.204], [-2.191, 4.122, -13.432], [-12.1, 3.278, -13.32], [-4.515, 0.432, -13.327], [-6.988, 1.416, -13.219], [-9.526, 2.304, -13.19], [-4.668, 2.923, -12.491], [-9.301, 5.004, -11.365], [-0.021, 4.955, -11.266], [-9.282, 3.15, -11.213], [-6.14, 4.988, -11.201], [-0.036, 3.108, -11.154], [-3.182, 4.996, -11.158], [-6.064, 3.074, -11.165], [-3.267, 3.055, -11.167], [-10.865, 0.618, -10.452], [-7.737, 0.607, -10.406], [-10.865, 2.519, -10.4], [-7.752, 2.509, -10.386], [-1.59, 0.602, -10.391], [-1.579, 2.493, -10.379], [-4.67, 0.59, -10.154], [-4.67, 2.435, -10.026], [-10.863, 4.986, -8.596], [-7.767, 4.982, -8.552], [-10.865, 3.085, -8.578], [-7.741, 3.08, -8.573], [-1.584, 3.075, -8.565], [-1.554, 4.976, -8.538], [-4.664, 4.964, -8.379], [-4.662, 3.088, -8.356], [-12.417, 0.597, -7.678], [-9.32, 0.601, -7.675], [-12.416, 2.504, -7.665], [-9.323, 2.506, -7.661], [-6.245, 0.598, -7.598], [-3.081, 0.596, -7.598], [-6.258, 2.488, -7.563], [-3.066, 2.487, -7.561], [-6.223, 0.01, -5.799], [-6.22, 3.092, -5.806], [-3.096, 0.009, -5.798], [-3.099, 3.092, -5.804], [0.004, 0.016, -5.848], [-0.002, 3.084, -5.861], [-9.32, 0.017, -5.848], [-9.314, 3.085, -5.859], [-7.765, 2.501, -4.931], [-7.765, 0.602, -4.931], [-4.659, 2.501, -4.931], [-4.659, 0.602, -4.931], [-1.553, 2.501, -4.931], [-1.553, 0.602, -4.931], [-10.871, 2.501, -4.931], [-10.871, 0.602, -4.931], [-4.659, 0.014, -3.138], [-4.659, 3.089, -3.138], [-1.553, 0.014, -3.138], [-1.553, 3.089, -3.138], [-10.871, 0.014, -3.138], [-10.871, 3.089, -3.138], [-7.765, 0.014, -3.138], [-7.765, 3.089, -3.138], [-6.212, 2.501, -2.242], [-6.212, 0.602, -2.242], [-3.106, 2.501, -2.242], [-3.106, 0.602, -2.242], [0.0, 2.501, -2.242], [0.0, 0.602, -2.242], [-9.318, 2.501, -2.242], [-9.318, 0.602, -2.242], [-3.106, 0.014, -0.448], [-3.106, 3.089, -0.448], [0.0, 0.014, -0.448], [0.0, 3.089, -0.448], [-9.318, 0.014, -0.448], [-9.318, 3.089, -0.448], [-6.212, 0.014, -0.448], [-6.212, 3.089, -0.448], [-4.659, 2.501, 0.448], [-4.659, 0.602, 0.448], [-1.553, 2.501, 0.448], [-1.553, 0.602, 0.448], [-10.871, 2.501, 0.448], [-10.871, 0.602, 0.448], [-7.765, 2.501, 0.448], [-7.765, 0.602, 0.448], [-1.553, 0.014, 2.242], [-1.553, 3.089, 2.242], [-10.871, 0.014, 2.242], [-10.871, 3.089, 2.242], [-7.765, 0.014, 2.242], [-7.765, 3.089, 2.242], [-4.659, 0.014, 2.242], [-4.659, 3.089, 2.242], [-3.106, 2.501, 3.138], [-3.106, 0.602, 3.138], [0.0, 2.501, 3.138], [0.0, 0.602, 3.138], [-9.318, 2.501, 3.138], [-9.318, 0.602, 3.138], [-6.212, 2.501, 3.138], [-6.212, 0.602, 3.138], [0.0, 0.014, 4.931], [0.0, 3.089, 4.931], [-9.318, 0.014, 4.931], [-9.318, 3.089, 4.931], [-6.212, 0.014, 4.931], [-6.212, 3.089, 4.931], [-3.106, 0.014, 4.931], [-3.106, 3.089, 4.931], [-1.544, 2.497, 5.797], [-1.547, 0.606, 5.803], [-10.865, 2.504, 5.845], [-10.872, 0.6, 5.856], [-7.766, 2.505, 5.851], [-7.76, 0.599, 5.864], [-4.672, 2.497, 5.799], [-4.668, 0.605, 5.807], [-1.513, 4.975, 7.558], [-4.709, 4.974, 7.564], [-4.695, 3.084, 7.598], [-1.531, 3.084, 7.598], [-10.853, 4.995, 7.658], [-7.763, 4.994, 7.669], [-10.859, 3.088, 7.673], [-7.761, 3.089, 7.68], [-3.112, 0.6, 8.354], [-3.117, 2.475, 8.377], [-0.021, 0.593, 8.547], [-12.421, 2.492, 8.528], [-9.307, 0.606, 8.578], [-6.211, 2.496, 8.568], [-6.181, 0.592, 8.592], [-9.307, 2.506, 8.598], [-3.132, 4.914, 10.02], [-3.138, 3.069, 10.152], [-0.009, 4.988, 10.353], [-0.038, 3.099, 10.378], [-9.3, 5.021, 10.406], [-6.193, 4.996, 10.415], [-6.182, 3.09, 10.422], [-9.315, 3.119, 10.449], [-1.689, 0.564, 11.115], [-1.64, 2.516, 11.129], [-10.904, 0.647, 11.145], [-4.484, 0.572, 11.22], [-4.594, 2.505, 11.245], [-7.725, 0.673, 11.232], [-10.893, 2.494, 11.266], [-7.758, 2.528, 11.376], [-3.003, 0.419, 12.474], [-7.925, 4.751, 13.215], [-3.02, 2.865, 13.343], [-10.517, 0.719, 13.298], [-5.368, 4.022, 13.313], [-0.586, 1.749, 13.351], [-8.474, 2.334, 14.2], [-10.989, 3.253, 14.284], [-5.952, 1.53, 14.353], [-1.048, 4.327, 14.455], [-3.507, 0.531, 14.767], [-9.215, 4.794, 15.468], [-6.789, 3.868, 15.529], [-11.616, 0.812, 15.585], [-4.342, 2.962, 15.704], [-1.636, 1.93, 15.666], [-9.841, 2.345, 16.628], [-12.293, 3.376, 16.748], [-2.391, 4.325, 16.857], [-4.996, 0.32, 16.893], [-7.424, 1.319, 16.658], [-10.446, 4.965, 17.826], [-0.52, 1.007, 17.881], [-3.051, 1.942, 17.88], [-5.583, 2.88, 17.912], [-8.019, 3.912, 17.833], [-8.664, 1.429, 19.016], [-11.049, 2.448, 18.959], [-1.208, 3.453, 19.026], [-3.778, 4.391, 19.059], [-6.314, 0.398, 19.115], [-9.332, 3.933, 20.202], [-11.799, 4.952, 20.158], [-1.921, 0.932, 20.218], [-4.449, 1.849, 20.225], [-6.917, 2.863, 20.253], [-9.937, 1.548, 21.35], [0.038, 2.546, 21.165], [-2.582, 3.525, 21.229], [-5.094, 4.45, 21.379], [-7.525, 0.507, 21.455]]}, "structure_relaxed_in_r2scan": {"lattice_angstrom": [[0.0, 4.974, 0.0], [-12.424, 0.0, 0.0], [2.653, -0.313, 38.035]], "species": ["V", "V", "V", "V", "V", "Pd", "Pd", "Pd", "Pd", "Pd", "Pd", "Pd", "Pd", "Pd", "Pd", "V", "Al", "Al", "N", "Al", "N", "Al", "N", "N", "N", "N", "Al", "Al", "N", "Al", "N", "Al", "Al", "Al", "N", "N", "N", "Al", "Al", "N", "N", "N", "Al", "Al", "N", "N", "Al", "Al", "Al", "N", "Al", "N", "Al", "N", "Al", "N", "Al", "N", "Al", "N", "Al", "N", "Al", "N", "Al", "N", "Al", "N", "Al", "N", "Al", "N", "Al", "N", "Al", "N", "Al", "N", "Al", "N", "Al", "N", "Al", "N", "Al", "N", "Al", "N", "Al", "N", "Al", "N", "Al", "N", "Al", "N", "Al", "N", "Al", "N", "Al", "N", "Al", "N", "Al", "N", "Al", "N", "Al", "N", "Al", "N", "Al", "N", "Al", "N", "Al", "N", "Al", "N", "Al", "N", "Al", "N", "Al", "N", "Al", "N", "Al", "Al", "N", "N", "Al", "Al", "N", "N", "N", "Al", "N", "Al", "N", "Al", "N", "Al", "Al", "N", "Al", "N", "Al", "Al", "N", "N", "N", "Al", "N", "N", "Al", "N", "Al", "Al", "V", "Pd", "Pd", "Pd", "Pd", "Pd", "Pd", "Pd", "Pd", "Pd", "Pd", "V", "V", "V", "V", "V", "Pd", "Pd", "Pd", "Pd", "Pd", "Pd", "Pd", "Pd", "Pd", "Pd", "V", "V", "V", "V", "V", "Pd", "Pd", "Pd", "Pd", "Pd", "Pd", "Pd", "Pd", "Pd", "Pd"], "cartesian_positions_angstrom": [[-3.25, 0.279, -15.707], [-5.983, 1.285, -15.587], [-0.728, 4.306, -15.582], [-8.345, 2.329, -15.505], [-10.769, 3.351, -15.42], [-4.078, 2.716, -14.73], [-1.628, 1.679, -14.434], [-6.518, 3.878, -14.368], [-11.551, 0.794, -14.172], [-9.019, 4.876, -14.189], [-2.163, 4.166, -13.424], [-12.101, 3.297, -13.3], [-4.51, 0.426, -13.341], [-6.96, 1.458, -13.219], [-9.491, 2.387, -13.206], [-4.662, 2.987, -12.465], [-9.3, 5.004, -11.389], [-0.02, 4.983, -11.29], [-9.289, 3.152, -11.181], [-6.133, 5.01, -11.225], [-0.033, 3.137, -11.131], [-3.181, 5.03, -11.193], [-6.07, 3.087, -11.134], [-3.261, 3.074, -11.142], [-10.862, 0.624, -10.435], [-7.738, 0.61, -10.396], [-10.868, 2.523, -10.403], [-7.75, 2.514, -10.391], [-1.586, 0.62, -10.374], [-1.58, 2.512, -10.385], [-4.665, 0.596, -10.147], [-4.67, 2.435, -10.032], [-10.864, 4.987, -8.613], [-7.767, 4.983, -8.571], [-10.866, 3.089, -8.562], [-7.744, 3.082, -8.556], [-1.579, 3.084, -8.547], [-1.553, 4.984, -8.556], [-4.662, 4.967, -8.4], [-4.661, 3.091, -8.346], [-12.416, 0.6, -7.67], [-9.32, 0.599, -7.67], [-12.416, 2.507, -7.67], [-9.323, 2.505, -7.667], [-6.245, 0.598, -7.595], [-3.079, 0.599, -7.592], [-6.257, 2.49, -7.57], [-3.066, 2.491, -7.567], [-6.224, 0.01, -5.81], [-6.22, 3.092, -5.798], [-3.095, 0.01, -5.808], [-3.099, 3.092, -5.796], [0.004, 0.017, -5.859], [-0.002, 3.085, -5.851], [-9.32, 0.017, -5.859], [-9.315, 3.085, -5.85], [-7.765, 2.501, -4.931], [-7.765, 0.602, -4.931], [-4.659, 2.501, -4.931], [-4.659, 0.602, -4.931], [-1.553, 2.501, -4.931], [-1.553, 0.602, -4.931], [-10.871, 2.501, -4.931], [-10.871, 0.602, -4.931], [-4.659, 0.014, -3.138], [-4.659, 3.089, -3.138], [-1.553, 0.014, -3.138], [-1.553, 3.089, -3.138], [-10.871, 0.014, -3.138], [-10.871, 3.089, -3.138], [-7.765, 0.014, -3.138], [-7.765, 3.089, -3.138], [-6.212, 2.501, -2.242], [-6.212, 0.602, -2.242], [-3.106, 2.501, -2.242], [-3.106, 0.602, -2.242], [0.0, 2.501, -2.242], [0.0, 0.602, -2.242], [-9.318, 2.501, -2.242], [-9.318, 0.602, -2.242], [-3.106, 0.014, -0.448], [-3.106, 3.089, -0.448], [0.0, 0.014, -0.448], [0.0, 3.089, -0.448], [-9.318, 0.014, -0.448], [-9.318, 3.089, -0.448], [-6.212, 0.014, -0.448], [-6.212, 3.089, -0.448], [-4.659, 2.501, 0.448], [-4.659, 0.602, 0.448], [-1.553, 2.501, 0.448], [-1.553, 0.602, 0.448], [-10.871, 2.501, 0.448], [-10.871, 0.602, 0.448], [-7.765, 2.501, 0.448], [-7.765, 0.602, 0.448], [-1.553, 0.014, 2.242], [-1.553, 3.089, 2.242], [-10.871, 0.014, 2.242], [-10.871, 3.089, 2.242], [-7.765, 0.014, 2.242], [-7.765, 3.089, 2.242], [-4.659, 0.014, 2.242], [-4.659, 3.089, 2.242], [-3.106, 2.501, 3.138], [-3.106, 0.602, 3.138], [0.0, 2.501, 3.138], [0.0, 0.602, 3.138], [-9.318, 2.501, 3.138], [-9.318, 0.602, 3.138], [-6.212, 2.501, 3.138], [-6.212, 0.602, 3.138], [0.0, 0.014, 4.931], [0.0, 3.089, 4.931], [-9.318, 0.014, 4.931], [-9.318, 3.089, 4.931], [-6.212, 0.014, 4.931], [-6.212, 3.089, 4.931], [-3.106, 0.014, 4.931], [-3.106, 3.089, 4.931], [-1.543, 2.499, 5.81], [-1.546, 0.607, 5.796], [-10.866, 2.506, 5.858], [-10.872, 0.601, 5.848], [-7.767, 2.506, 5.863], [-7.761, 0.6, 5.853], [-4.672, 2.498, 5.81], [-4.668, 0.606, 5.797], [-1.513, 4.983, 7.568], [-4.709, 4.98, 7.569], [-4.697, 3.089, 7.593], [-1.53, 3.09, 7.595], [-10.857, 5.002, 7.667], [-7.767, 4.999, 7.675], [-10.862, 3.095, 7.666], [-7.767, 3.093, 7.673], [-3.113, 0.609, 8.342], [-3.118, 2.485, 8.398], [-0.019, 0.608, 8.538], [-12.421, 2.507, 8.552], [-9.312, 0.616, 8.566], [-6.216, 2.504, 8.581], [-6.187, 0.601, 8.57], [-9.314, 2.515, 8.616], [-3.128, 4.926, 10.023], [-3.138, 3.084, 10.149], [-0.014, 5.014, 10.37], [-0.038, 3.124, 10.369], [-9.304, 5.036, 10.412], [-6.196, 5.008, 10.414], [-6.19, 3.104, 10.4], [-9.321, 3.137, 10.432], [-1.692, 0.591, 11.094], [-1.645, 2.551, 11.164], [-10.9, 0.691, 11.134], [-4.5, 0.595, 11.182], [-4.599, 2.533, 11.26], [-7.73, 0.692, 11.201], [-10.896, 2.536, 11.304], [-7.762, 2.548, 11.399], [-3.044, 0.433, 12.451], [-7.914, 4.781, 13.198], [-3.033, 2.85, 13.352], [-10.536, 0.68, 13.293], [-5.394, 3.964, 13.31], [-0.609, 1.698, 13.322], [-8.451, 2.336, 14.151], [-10.992, 3.202, 14.214], [-5.946, 1.466, 14.371], [-1.042, 4.276, 14.416], [-3.503, 0.446, 14.736], [-9.218, 4.731, 15.401], [-6.815, 3.827, 15.523], [-11.653, 0.791, 15.561], [-4.371, 2.902, 15.697], [-1.632, 1.893, 15.628], [-9.855, 2.357, 16.57], [-12.3, 3.378, 16.714], [-2.402, 4.277, 16.839], [-5.022, 0.271, 16.862], [-7.456, 1.295, 16.636], [-10.418, 4.94, 17.778], [-0.508, 0.976, 17.841], [-3.053, 1.873, 17.854], [-5.571, 2.82, 17.913], [-7.99, 3.858, 17.824], [-8.662, 1.424, 18.996], [-11.044, 2.442, 18.914], [-1.196, 3.431, 19.01], [-3.75, 4.381, 19.041], [-6.31, 0.388, 19.13], [-9.341, 3.965, 20.169], [-11.783, 4.988, 20.124], [-1.892, 0.966, 20.2], [-4.436, 1.856, 20.221], [-6.93, 2.871, 20.258], [-9.886, 1.555, 21.35], [0.084, 2.569, 21.173], [-2.539, 3.532, 21.209], [-5.055, 4.423, 21.358], [-7.492, 0.475, 21.47]]}}, {"contact_face": "(011)", "contact_strains_percent": [-1.7, -4.5], "area_angstrom2": 46.3, "formula": "Al54N54Pd32V14", "electron_barrier_eV": 3.09, "hole_barrier_eV": 2.52, "interface_energy_J_per_m2": 2.39, "rough_electron_barriers_at_the_semiconductors_upper_and_lower_faces_from_the_field_in_its_middle_eV": [3.44, 2.73], "k_mesh": [6, 4, 1], "largest_force_eV_per_angstrom": 0.08, "relaxation_settled": true, "thickest_mixed_layer_angstrom": 0.0, "contact_atoms": 46, "contact_atoms_over_3.6_angstrom_from_the_semiconductors": 33, "structure_from_the_learned_potential": {"lattice_angstrom": [[-3.106, 4.974, 0.0], [-6.212, -4.974, 0.0], [0.389, 3.338, 38.872]], "species": ["Pd", "Pd", "Pd", "Pd", "Pd", "Pd", "Pd", "Pd", "Pd", "Pd", "V", "V", "Al", "N", "N", "Al", "Al", "N", "Al", "N", "N", "Al", "Al", "N", "N", "Al", "N", "Al", "N", "Al", "N", "N", "N", "Al", "Al", "Al", "Al", "N", "Al", "N", "Al", "N", "Al", "N", "Al", "N", "Al", "N", "Al", "N", "Al", "N", "Al", "N", "Al", "N", "Al", "N", "Al", "N", "Al", "N", "Al", "N", "Al", "N", "Al", "N", "Al", "N", "Al", "N", "Al", "N", "Al", "N", "Al", "N", "Al", "N", "Al", "N", "Al", "N", "Al", "N", "Al", "N", "Al", "N", "Al", "N", "Al", "N", "Al", "N", "Al", "Al", "Al", "N", "N", "N", "N", "N", "Al", "N", "Al", "Al", "Al", "N", "Al", "N", "Al", "N", "N", "N", "Al", "Al", "Al", "N", "Pd", "Pd", "Pd", "Pd", "Pd", "Pd", "V", "V", "V", "V", "Pd", "Pd", "Pd", "Pd", "Pd", "Pd", "Pd", "Pd", "V", "V", "V", "V", "Pd", "Pd", "Pd", "Pd", "Pd", "Pd", "Pd", "Pd", "V", "V", "V", "V"], "cartesian_positions_angstrom": [[-2.859, -0.832, -15.738], [-2.077, 1.708, -15.722], [-7.383, -0.862, -15.655], [-7.03, 1.753, -15.632], [-0.42, -0.242, -14.482], [-4.578, 2.108, -14.346], [-5.101, -0.591, -14.163], [-2.687, 0.496, -13.414], [-7.443, 0.508, -13.275], [-6.544, -2.746, -13.164], [-3.407, -2.06, -13.13], [-2.61, 2.983, -13.042], [-6.188, -4.808, -11.305], [-3.082, 3.159, -11.257], [-3.126, -1.892, -11.254], [-6.242, -0.042, -11.202], [-3.105, 0.023, -11.153], [-6.205, -1.895, -11.134], [-4.655, 2.503, -10.372], [-4.676, 0.616, -10.346], [-1.543, 0.598, -10.302], [-4.67, -2.501, -10.301], [-1.533, 2.497, -10.29], [-7.768, 0.6, -10.269], [-4.656, 3.074, -8.574], [-4.668, 0.016, -8.508], [-4.653, -1.878, -8.531], [-1.54, 0.0, -8.499], [-7.775, -1.896, -8.514], [-7.772, -0.002, -8.484], [-3.108, 0.593, -7.637], [-6.212, 0.602, -7.623], [-6.214, -4.374, -7.613], [-6.209, 2.499, -7.626], [-3.113, 2.488, -7.62], [-6.209, -2.477, -7.613], [-6.211, 0.014, -5.816], [-6.211, -1.883, -5.835], [-3.106, 0.012, -5.821], [-3.103, -1.886, -5.842], [-6.212, -4.962, -5.813], [-3.11, 3.085, -5.84], [-7.765, -2.472, -4.931], [-1.553, 0.602, -4.931], [-4.659, -2.472, -4.931], [-7.765, 0.602, -4.931], [-4.659, 2.501, -4.931], [-4.659, 0.602, -4.931], [-4.659, 0.014, -3.138], [-4.659, -1.885, -3.138], [-1.553, 0.014, -3.138], [-4.659, 3.089, -3.138], [-7.765, 0.014, -3.138], [-7.765, -1.885, -3.138], [-6.212, -2.472, -2.242], [-6.212, -4.371, -2.242], [-3.106, -2.472, -2.242], [-6.212, 0.602, -2.242], [-3.106, 2.501, -2.242], [-3.106, 0.602, -2.242], [-3.106, 0.014, -0.448], [-3.106, -1.885, -0.448], [-6.212, -4.959, -0.448], [-3.106, 3.089, -0.448], [-6.212, 0.014, -0.448], [-6.212, -1.885, -0.448], [-4.659, -2.472, 0.448], [-7.765, 0.602, 0.448], [-4.659, 2.501, 0.448], [-4.659, 0.602, 0.448], [-7.765, -2.472, 0.448], [-1.553, 0.602, 0.448], [-1.553, 0.014, 2.242], [-4.659, 3.089, 2.242], [-7.765, 0.014, 2.242], [-7.765, -1.885, 2.242], [-4.659, 0.014, 2.242], [-4.659, -1.885, 2.242], [-3.106, -2.472, 3.138], [-6.212, 0.602, 3.138], [-3.106, 2.501, 3.138], [-3.106, 0.602, 3.138], [-6.212, -2.472, 3.138], [-6.212, -4.371, 3.138], [-6.212, -4.959, 4.931], [-3.106, 3.089, 4.931], [-6.212, 0.014, 4.931], [-6.212, -1.885, 4.931], [-3.106, 0.014, 4.931], [-3.106, -1.885, 4.931], [-4.659, 2.5, 5.824], [-4.659, 0.602, 5.832], [-7.765, -2.472, 5.822], [-1.555, 0.603, 5.827], [-4.658, -2.473, 5.823], [-7.764, 0.603, 5.829], [-1.557, 0.014, 7.615], [-7.76, 0.017, 7.621], [-4.659, 0.015, 7.623], [-7.765, -1.882, 7.622], [-4.654, -1.885, 7.628], [-4.659, 3.089, 7.63], [-6.217, -4.373, 8.5], [-3.106, 0.602, 8.525], [-6.214, -2.478, 8.5], [-6.206, 0.602, 8.527], [-3.1, 2.497, 8.508], [-6.209, 2.492, 8.508], [-3.114, 4.996, 10.297], [-6.208, -1.874, 10.309], [-3.112, 0.039, 10.334], [-3.102, 3.103, 10.33], [-6.202, 0.013, 10.344], [-3.106, -1.872, 10.338], [-7.774, 0.613, 11.128], [-1.55, 0.659, 11.139], [-4.686, -2.526, 11.161], [-4.634, 2.45, 11.176], [-1.537, 2.507, 11.197], [-4.66, 0.608, 11.204], [-3.093, -1.301, 12.804], [-7.906, -0.525, 12.964], [-1.014, 0.608, 13.246], [-5.022, 0.501, 13.459], [-5.585, -2.181, 13.647], [-3.796, 2.871, 13.691], [-6.276, 2.263, 14.933], [-1.621, 2.36, 14.953], [-2.463, -0.268, 15.034], [-6.972, -0.227, 15.056], [-5.516, -3.398, 16.036], [-4.752, -0.898, 16.029], [-3.212, 4.102, 16.034], [-3.985, 1.578, 16.04], [-6.338, 0.941, 17.312], [-2.469, -1.556, 17.281], [-7.127, -1.55, 17.285], [-1.694, 0.944, 17.271], [-3.256, 2.746, 18.416], [-8.681, 0.266, 18.44], [-4.019, 0.257, 18.449], [-4.796, -2.232, 18.423], [-7.116, -2.905, 19.618], [-6.326, -0.416, 19.642], [-1.68, -0.417, 19.633], [-5.557, 2.076, 19.664], [-4.836, -3.556, 20.798], [-4.044, -1.079, 20.824], [-2.5, 3.899, 20.788], [-3.279, 1.413, 20.793], [-4.802, 3.27, 22.027], [-0.966, 0.73, 21.93], [-5.603, 0.747, 21.953], [-6.362, -1.772, 21.906]]}, "structure_relaxed_in_r2scan": {"lattice_angstrom": [[-3.106, 4.974, 0.0], [-6.212, -4.974, 0.0], [0.329, 3.21, 38.923]], "species": ["Pd", "Pd", "Pd", "Pd", "Pd", "Pd", "Pd", "Pd", "Pd", "Pd", "V", "V", "Al", "N", "N", "Al", "Al", "N", "Al", "N", "N", "Al", "Al", "N", "N", "Al", "N", "Al", "N", "Al", "N", "N", "N", "Al", "Al", "Al", "Al", "N", "Al", "N", "Al", "N", "Al", "N", "Al", "N", "Al", "N", "Al", "N", "Al", "N", "Al", "N", "Al", "N", "Al", "N", "Al", "N", "Al", "N", "Al", "N", "Al", "N", "Al", "N", "Al", "N", "Al", "N", "Al", "N", "Al", "N", "Al", "N", "Al", "N", "Al", "N", "Al", "N", "Al", "N", "Al", "N", "Al", "N", "Al", "N", "Al", "N", "Al", "N", "Al", "Al", "Al", "N", "N", "N", "N", "N", "Al", "N", "Al", "Al", "Al", "N", "Al", "N", "Al", "N", "N", "N", "Al", "Al", "Al", "N", "Pd", "Pd", "Pd", "Pd", "Pd", "Pd", "V", "V", "V", "V", "Pd", "Pd", "Pd", "Pd", "Pd", "Pd", "Pd", "Pd", "V", "V", "V", "V", "Pd", "Pd", "Pd", "Pd", "Pd", "Pd", "Pd", "Pd", "V", "V", "V", "V"], "cartesian_positions_angstrom": [[-2.779, -0.745, -15.735], [-2.014, 1.852, -15.675], [-7.301, -0.724, -15.691], [-7.228, 1.948, -15.582], [-0.384, -0.251, -14.464], [-4.611, 2.051, -14.438], [-5.056, -0.651, -14.156], [-2.667, 0.533, -13.418], [-7.387, 0.532, -13.302], [-6.55, -2.768, -13.119], [-3.35, -2.054, -13.128], [-2.626, 2.974, -13.05], [-6.191, -4.791, -11.318], [-3.083, 3.174, -11.264], [-3.124, -1.88, -11.244], [-6.243, -0.028, -11.23], [-3.103, 0.037, -11.166], [-6.21, -1.881, -11.102], [-4.652, 2.509, -10.382], [-4.673, 0.624, -10.337], [-1.546, 0.61, -10.286], [-4.669, -2.498, -10.313], [-1.538, 2.506, -10.298], [-7.769, 0.607, -10.262], [-4.654, 3.077, -8.562], [-4.668, 0.017, -8.526], [-4.651, -1.878, -8.522], [-1.541, 0.004, -8.51], [-7.779, -1.891, -8.504], [-7.773, 0.003, -8.498], [-3.109, 0.593, -7.63], [-6.212, 0.601, -7.62], [-6.215, -4.372, -7.608], [-6.208, 2.5, -7.634], [-3.114, 2.491, -7.625], [-6.21, -2.472, -7.624], [-6.211, 0.015, -5.826], [-6.212, -1.883, -5.829], [-3.107, 0.012, -5.83], [-3.102, -1.887, -5.836], [-6.213, -4.961, -5.821], [-3.11, 3.085, -5.832], [-7.765, -2.472, -4.931], [-1.553, 0.602, -4.931], [-4.659, -2.472, -4.931], [-7.765, 0.602, -4.931], [-4.659, 2.501, -4.931], [-4.659, 0.602, -4.931], [-4.659, 0.014, -3.138], [-4.659, -1.885, -3.138], [-1.553, 0.014, -3.138], [-4.659, 3.089, -3.138], [-7.765, 0.014, -3.138], [-7.765, -1.885, -3.138], [-6.212, -2.472, -2.242], [-6.212, -4.371, -2.242], [-3.106, -2.472, -2.242], [-6.212, 0.602, -2.242], [-3.106, 2.501, -2.242], [-3.106, 0.602, -2.242], [-3.106, 0.014, -0.448], [-3.106, -1.885, -0.448], [-6.212, -4.959, -0.448], [-3.106, 3.089, -0.448], [-6.212, 0.014, -0.448], [-6.212, -1.885, -0.448], [-4.659, -2.472, 0.448], [-7.765, 0.602, 0.448], [-4.659, 2.501, 0.448], [-4.659, 0.602, 0.448], [-7.765, -2.472, 0.448], [-1.553, 0.602, 0.448], [-1.553, 0.014, 2.242], [-4.659, 3.089, 2.242], [-7.765, 0.014, 2.242], [-7.765, -1.885, 2.242], [-4.659, 0.014, 2.242], [-4.659, -1.885, 2.242], [-3.106, -2.472, 3.138], [-6.212, 0.602, 3.138], [-3.106, 2.501, 3.138], [-3.106, 0.602, 3.138], [-6.212, -2.472, 3.138], [-6.212, -4.371, 3.138], [-6.212, -4.959, 4.931], [-3.106, 3.089, 4.931], [-6.212, 0.014, 4.931], [-6.212, -1.885, 4.931], [-3.106, 0.014, 4.931], [-3.106, -1.885, 4.931], [-4.661, 2.5, 5.834], [-4.66, 0.602, 5.822], [-7.766, -2.474, 5.829], [-1.555, 0.601, 5.819], [-4.657, -2.473, 5.832], [-7.764, 0.603, 5.82], [-1.561, 0.015, 7.618], [-7.763, 0.017, 7.62], [-4.665, 0.017, 7.624], [-7.77, -1.884, 7.618], [-4.658, -1.883, 7.624], [-4.668, 3.088, 7.63], [-6.217, -4.369, 8.482], [-3.113, 0.602, 8.505], [-6.217, -2.477, 8.508], [-6.214, 0.608, 8.512], [-3.109, 2.496, 8.516], [-6.218, 2.498, 8.533], [-3.12, 5.0, 10.285], [-6.212, -1.87, 10.293], [-3.124, 0.044, 10.325], [-3.119, 3.114, 10.308], [-6.204, 0.015, 10.334], [-3.122, -1.862, 10.355], [-7.777, 0.604, 11.113], [-1.554, 0.692, 11.07], [-4.708, -2.525, 11.203], [-4.64, 2.473, 11.212], [-1.553, 2.55, 11.197], [-4.668, 0.636, 11.15], [-3.111, -1.311, 12.898], [-7.988, -0.438, 13.004], [-1.188, 0.683, 13.16], [-5.089, 0.52, 13.352], [-5.603, -2.198, 13.657], [-3.751, 2.832, 13.686], [-6.201, 2.218, 14.959], [-1.573, 2.291, 15.031], [-2.369, -0.25, 15.047], [-6.908, -0.233, 15.034], [-5.472, -3.402, 16.059], [-4.695, -0.912, 16.006], [-3.154, 4.09, 16.022], [-3.937, 1.565, 16.065], [-6.278, 0.932, 17.309], [-2.416, -1.554, 17.289], [-7.073, -1.548, 17.287], [-1.632, 0.934, 17.301], [-3.21, 2.741, 18.448], [-8.636, 0.27, 18.475], [-3.963, 0.259, 18.495], [-4.754, -2.238, 18.436], [-7.097, -2.892, 19.647], [-6.301, -0.412, 19.646], [-1.645, -0.411, 19.669], [-5.544, 2.083, 19.661], [-4.82, -3.554, 20.838], [-4.004, -1.071, 20.883], [-2.47, 3.907, 20.859], [-3.266, 1.421, 20.849], [-4.755, 3.343, 22.109], [-0.965, 0.739, 21.957], [-5.667, 0.757, 21.92], [-6.311, -1.679, 21.962]]}}], "notes_on_the_results": {"notes": ["the search could add or remove atoms at the chemical potentials given, as if from a reservoir, and the interface energy includes what that gained; had the two crystals been their only source, with pure elements left over, the same cells would give 2.48 J/m², or less if those elements reacted in turn"]}, "run_times": ["structure search with the learned potential PET-MAD, 3 runs (154 to 201 atoms): 673 to 976 s each on 16 vCPUs (AMD EPYC, Intel Xeon).", "r²SCAN relaxation in our DFT code, 3 runs (154 to 201 atoms): 173 to 1,149 s each on 16 vCPUs (AMD EPYC, Intel Xeon).", "r²SCAN single point in our DFT code (200 atoms): 2,584 s on 16 vCPUs (Intel Xeon).", "r²SCAN single point in our DFT code, 2 runs (154 to 201 atoms): 188 to 359 s each on 16 vCPUs (AMD EPYC, Intel Xeon)."]}